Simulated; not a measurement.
{"formula": "Y2Ni4Ge3Si", "space_group": "P-4m2", "property": "electric field gradients and quadrupole couplings", "method": {"name": "r²SCAN", "program": "our DFT code", "known_error": "In our tests on 74 crystals, 83 quadrupole couplings of various elements lay typically 10% from the measured ones, and within 25% four times in five, though small ones can be far off."}, "notes": ["The gradients are for atoms at rest. Vzz is the tensor's principal value of largest size. A coupling is the size of eQVzz/h, for the isotope's tabulated quadrupole moment Q (Stone, IAEA, INDC(NDS)-0833, 2021). A site's number counts its element's sites in the structure's order."], "caution": "Some of these results are doubtful; see the notes after them.", "structure": {"cell": {"a": 4.009, "c": 9.614}, "sites": [["Y", "2g", 0, 0.5, 0.2516], ["Ni", "1a", 0, 0, 0], ["Ni", "1b", 0.5, 0.5, 0], ["Ni", "2g", 0, 0.5, 0.6225], ["Ge", "1c", 0.5, 0.5, 0.5], ["Ge", "2g", 0, 0.5, 0.8677], ["Si", "1d", 0, 0, 0.5]], "relaxed_in": "r²SCAN", "starting_structure": "a calculated one from the Alexandria database"}, "values": {"sites": {"Y": {"Vzz_1e21_V_per_m2": 2.12, "asymmetry": 0.29}, "Ni1": {"Vzz_1e21_V_per_m2": -0.19, "asymmetry": 0.0, "isotope": "61Ni", "quadrupole_coupling_size_MHz": 0.749, "highest_NQR_line_MHz": 0.374}, "Ni2": {"Vzz_1e21_V_per_m2": -0.04, "asymmetry": 0.0, "isotope": "61Ni", "quadrupole_coupling_size_MHz": 0.163, "highest_NQR_line_MHz": 0.081}, "Ni3": {"Vzz_1e21_V_per_m2": -0.71, "asymmetry": 0.18, "isotope": "61Ni", "quadrupole_coupling_size_MHz": 2.77, "highest_NQR_line_MHz": 1.39}, "Ge1": {"Vzz_1e21_V_per_m2": -8.26, "asymmetry": 0.0, "Vzz_axis": "along c", "isotope": "73Ge", "quadrupole_coupling_size_MHz": 39.2, "highest_NQR_line_MHz": 6.53}, "Ge2": {"Vzz_1e21_V_per_m2": 0.8, "asymmetry": 0.09, "Vzz_axis": "along c (towards a neighbouring Ni)", "isotope": "73Ge", "quadrupole_coupling_size_MHz": 3.79, "highest_NQR_line_MHz": 0.631}, "Si": {"Vzz_1e21_V_per_m2": -3.23, "asymmetry": 0.0}}}, "ground_state": {"method": "r²SCAN", "program": "our DFT code", "energy_above_hull_meV_per_atom": 7, "magnetic_order": "none"}, "notes_on_the_results": {"notes": ["By Löwdin's projections, Ge1's p orbital along the axis of Vzz holds 1.17 electrons, and the two across it 0.96 each on average; Ge2's p orbital along the axis of Vzz holds 1.06 electrons, and the two across it 1.11 each on average. These counts move charge from anions to cations, so they compare only between sites with like neighbours, and to about 0.03 electron. In our tests such counts followed large changes of a gradient, but not always those of about 10%.", "The gradient at Ni1, Ni2 and Ni3 is less sure than the known error says. In our repeats of gradients over 0.3 × 10²¹ V/m² that passed our other checks, our DFT code's and VASP's sizes differed by over a quarter at 17 of 48 sites of Ni and 12 of 44 of Ir, against 4% of all others.", "At Y, Ni1, Ni2, Ni3 and Si, a coarser mesh of k-points may change the gradient by up to a quarter, or by 0.04 × 10²¹ V/m² where it is small."]}, "run_times": {"this_property": ["Our DFT code, r²SCAN single point with electric field gradients (10 atoms, 2,400 k-points): 38 s on 16 vCPUs (AMD EPYC).", "Our DFT code, r²SCAN single point with electric field gradients (10 atoms, 1,210 k-points): 42 s on 4 vCPUs (AMD EPYC).", "Our DFT code, r²SCAN single point (10 atoms, 576 k-points): 56 s on 4 vCPUs (AMD EPYC).", "Together these used 17 vCPU-minutes."]}}